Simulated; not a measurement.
{"formula": "CaCo6Ga6", "space_group": "Immm", "property": "Bader charges", "method": {"name": "r²SCAN, with Bader's analysis of the density", "program": "our DFT code", "known_error": "In our tests on over 100 crystals, our DFT code's and VASP's mean charges of an element differed by 0.01 e in the median, and by about 0.3 e at most, in perchlorates, where our DFT code's match a calculation with all the electrons."}, "notes": ["Sites are numbered by element in the order of the structure's list, and are given only where an element's atoms differ by 0.05 e or more.", "A Bader charge is not an oxidation state: in a salt it's usually smaller, and in an alloy it also counts how the atoms share the space.", "Our own script averages the atoms' charges, and gives any maximum of the density on a bond between two like atoms of a non-metal or metalloid to those atoms.", "Electrons between the atoms, as in an electride, count as an atom's unless the density has a maximum there.", "The remaining notes are on the crystal's structure and ground state.", "r²SCAN puts the magnetic metals Cr, Fe and Co too low in energy beside many of their compounds, so one that has been made can seem unstable, most of all where that element is among its competing phases.", "r²SCAN can give a metal moments that are too large, or that the real one lacks, and can choose the wrong order."], "caution": "The crystal's structure or ground state is in some doubt; see the notes after the results.", "structure": {"cell": {"a": 4.961, "b": 8.473, "c": 8.56}, "sites": [["Ca", "2a", 0, 0, 0], ["Co", "4h", 0, 0.2587, 0.5], ["Co", "8k", 0.25, 0.25, 0.25], ["Ga", "4g", 0, 0.3439, 0], ["Ga", "4i", 0, 0, 0.3466], ["Ga", "4j", 0.5, 0, 0.1933]], "relaxed_in": "r²SCAN", "starting_structure": "a calculated one from the Alexandria database"}, "values": {"mean_charges_e": {"Ca": 1.33, "Co": -0.19, "Ga": -0.03}, "charges_of_unlike_sites_e": {"Ga1": -0.04, "Ga2": 0.04, "Ga3": -0.08}, "mean_basin_volumes_Å3": {"Ca": 12.1, "Co": 13.0, "Ga": 15.0}}, "ground_state": {"method": "r²SCAN", "program": "our DFT code", "energy_above_hull_meV_per_atom": 12, "magnetic_order": "ferromagnetic", "kind_of_order_is_decided_in_this_method": false}, "notes_on_the_results": {"notes": ["The remaining notes are on the crystal's structure and ground state.", "The magnetic order is undecided, since the lowest states are too close to rank with confidence."]}, "run_times": {"this_property": ["Our DFT code, r²SCAN single point with Bader charges (13 atoms, 500 k-points, spin-polarised): 77 s on 16 vCPUs (Intel Xeon)."]}}